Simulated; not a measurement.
{"formula": "SrCa2YbSb2O", "space_group": "I4mm", "property": "orbital make-up of the electronic states", "method": {"name": "r²SCAN+rVV10, with Löwdin's projections of the states", "program": "our DFT code", "known_error": "In our tests on 61 crystals, our DFT code and VASP agreed within 0.05 eV on a centre and 1 point on a share nine times in ten, but another choice of orbitals often changes a share by 10 to 60% of itself, and typically moves a centre by 0.1 eV, or by 0.3 for an early metal's d and 0.7 for a metal's p."}, "notes": ["Our DFT code projects the states on free atoms' orbitals, made orthogonal by Löwdin's method, and our own script averages over energy, so counts and shares are approximate.", "A shell's centre is the mean energy of the middle 80% of its filled states, over all its element's atoms, and its marks are the means around their 10% and 90% points. Its count includes its share of the bonds, so a formally empty shell has one too.", "What a shell has below the lowest energy that is counted, as in the 2s bands of N, O and F, is left out, so its count can be short.", "Energies are from the Fermi level, and states are counted down to −12 eV, or −17 for Sb 5s. A shell may have gaps between its marks, so its centre is a mean and needn't be a level. Weight in a distant band can pull a mark far out, and the centre too.", "Densities of states are of both spins, and are converged to about 5%, except beside narrow peaks and in dips. Those at the Fermi level are averaged over about 0.1 eV, so beside a steep edge they take in its tail.", "Most metals' empty p shells aren't projected on, so their neighbours' counts and shares take in part of that weight.", "The empty d shells of Sr and Ca are projected on for the shares, and not for the counts.", "The d shells of Sr, Ca and Yb are wide enough to take in part of the neighbours' states, so their weight in the filled states and at the Fermi level can be too high.", "These states are calculated without spin–orbit coupling, which would split Sb 5p and Yb 4f.", "The remaining notes are on the crystal's structure and ground state.", "r²SCAN binds trivalent Yb too weakly, by about 0.6 eV for each Yb atom beyond its usual error, and divalent YbCl₂ by 0.4, in our tests against measurement."], "caution": "Some of these results are doubtful; see the notes after them.", "values": {"filled_shells": {"Yb 5d": {"electrons_per_atom": 1.4, "centre_eV": -4.29, "lower_mark_eV": -9.6, "upper_mark_eV": -1.8}, "Yb 4f": {"electrons_per_atom": 13.9, "centre_eV": -0.1, "lower_mark_eV": -0.2, "upper_mark_eV": -0.1}, "Sb 5s": {"electrons_per_atom": 1.6, "centre_eV": -9.56, "lower_mark_eV": -9.9, "upper_mark_eV": -8.9}, "Sb 5p": {"electrons_per_atom": 4.6, "centre_eV": -2.64, "lower_mark_eV": -3.7, "upper_mark_eV": -1.9}, "O 2p": {"electrons_per_atom": 5.3, "centre_eV": -5.08, "lower_mark_eV": -5.5, "upper_mark_eV": -4.1}}, "states_at_the_fermi_level_per_eV_per_atom": 0.1, "mean_states_per_eV_per_atom_in_ranges_from_the_fermi_level": {"−1.5 to 0 eV": 1.34, "−0.3 to 0 eV": 6.67, "0 to 0.3 eV": 0.017, "0 to 1.5 eV": 0.41}, "shares_at_the_fermi_level_percent": {"Yb 4f": 98, "Ca 3d": 1}, "states_at_the_fermi_level_per_eV_per_atom_of_its_element": {"Sr 4d": 0.002, "Ca 3d": 0.002, "Yb 5d": 0.002, "Yb 4f": 0.69, "Sb 5s": 0.0, "Sb 5p": 0.001, "O 2p": 0.001}}, "structure": {"cell": {"a": 4.696, "c": 16.609}, "sites": [["Sr", "2a", 0, 0, 0], ["Ca", "4b", 0, 0.5, 0.1738], ["Yb", "2a", 0, 0, 0.3309], ["Sb", "2a", 0, 0, 0.5351], ["Sb", "2a", 0, 0, 0.8074], ["O", "2a", 0, 0, 0.1863]], "relaxed_in": "r²SCAN+rVV10", "starting_structure": "a calculated one from the Open Quantum Materials Database"}, "ground_state": {"method": "r²SCAN+rVV10", "program": "our DFT code", "energy_above_hull_meV_per_atom": 26, "magnetic_order": "none"}, "notes_on_the_results": {"notes": ["Averaged over about 0.1 eV, the curve that gives the ranges' means has 4.300 at its own Fermi level, so the figures at the Fermi level depend much on how the states are smeared and sampled.", "Within 1.5 eV of the Fermi level the density of states, per eV and atom and averaged over about 0.1 eV, is highest (10.24) at −0.10 eV. It stays above half of that from −0.18 to −0.03 eV. Unaveraged, it is under 0.002, as in a gap or a very light band, from about −1.32 to −0.17 eV.", "The remaining notes are on the crystal's structure and ground state.", "r²SCAN puts ytterbium's filled 4f states too high, which often closes a gap. In that functional the crystal's electrons nearly fill whole bands, so the real one may well be a semiconductor.", "Spin–orbit coupling takes the ground state's density of states at the Fermi level from 0.10 to 0.30 per eV per atom."]}, "run_times": {"this_property": ["Our DFT code, r²SCAN+rVV10 single point with density of states, 2 runs (7 atoms, 8×8×8 k-mesh, 15×15×15 k-mesh for the density of states): 63 to 68 s each on 16 vCPUs (Intel Xeon).", "Of these, the runs added for the analysis of the shells (methods run: r²SCAN+rVV10) used 18 vCPU-minutes.", "Of these, the runs added for the analysis of the Fermi level (methods run: r²SCAN+rVV10) used 17 vCPU-minutes.", "A calculation may also rest on runs that weren't added for it."]}}